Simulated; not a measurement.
{"formula": "EuPd2Sb2", "space_group": "P4/nmm", "property": "magnetic moments under pressure", "method": {"name": "r²SCAN, from cells of slightly less and more volume with the shape and atoms relaxed, at 0 K", "program": "dft", "known_error": "In our tests of r²SCAN on three strongly magnetic metals, the net moment's fall with pressure was within 12% of the measured one in two of them, but three times too small in YFe₂, and in 29 crystals whose d ln m/d ln V was 1 or more, another meta-GGA found no magnetic order in half, and typically differed by a factor of two in the rest."}, "notes": ["The values leave out spin–orbit coupling.", "The remaining notes are on the crystal's structure and ground state.", "r²SCAN can make the volume of a compound of divalent Eu 5% too small.", "r²SCAN puts europium's filled 4f states too high, which often closes a gap.", "r²SCAN can choose the wrong magnetic order in a metal."], "caution": "Some of these results are doubtful; see the notes after them.", "values": {"log_moment_slope_with_log_volume": 0.03, "hydrostatic_bulk_modulus_GPa": 86.9}, "structure": {"origin_choice": 2, "cell": {"a": 4.627, "c": 10.717}, "sites": [["Eu", "2c", 0.25, 0.25, 0.2408], ["Pd", "2a", 0.75, 0.25, 0], ["Pd", "2c", 0.25, 0.25, 0.6288], ["Sb", "2b", 0.75, 0.25, 0.5], ["Sb", "2c", 0.25, 0.25, 0.872]], "relaxed_in": "r²SCAN", "starting_structure": "a calculated one from the Materials Project"}, "ground_state": {"method": "r²SCAN", "program": "dft", "energy_above_hull_meV_per_atom": 0, "magnetic_order": "antiferromagnetic"}, "notes_on_the_results": {"notes": ["With 2% less and more volume (steps of 0.02 in ln V), and the shape and atoms relaxed, in the same magnetic order, the pressure changes by +1.82 and −1.65 GPa, which is a bulk modulus of 86.9 GPa. Each 1% of volume changes a by 0.42% and c by 0.17%.", "The integral of the spin density's size, which is 1.42 μB per atom, changes by −0.07% when squeezed and by +0.07% when stretched, so d ln m/d ln V is 0.03.", "Its elastic constants didn't settle whether the structure is mechanically stable, and these results are for it with its symmetry kept.", "The remaining notes are on the crystal's structure and ground state.", "Learned potentials relaxed some other structures of this formula and put them higher, and DFT didn't calculate them, so one may still be lower.", "Spin–orbit coupling takes the ground state's density of states at the Fermi level from 0.54 to 0.77 per eV per atom. So large a change may come from a sharp peak, and is then unreliable."]}, "run_times": {"this_property": ["r²SCAN relaxation in a fixed cell, 6 runs (20 atoms, 192 k-points, spin-polarised): from 93 s (2 steps) to 1.9 min (3 steps) on 16 vCPUs (AMD EPYC), summing to 10 min."]}}